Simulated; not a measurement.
{"material": "Cr(110) on ZrO₂(110) (polar orthorhombic hafnia structure)", "family": "metal films on oxides and halides", "design": {"metal": "Cr(110)", "substrate": "o-ZrO2(110)"}, "interface": "Cr(110) on ZrO₂(110) (polar orthorhombic hafnia structure)", "metal_structure": "bcc", "model": "A clean film on a clean face, at 0 K. It is strained to a common cell with at least six of its atoms to a layer, and never to a smaller one or a multiple of that, even where the two lattices match, so it usually meets the face at many different sites. The work of adhesion is the work to part them, or twice the metal's surface energy if that is less. The contact angle follows from it by the Young–Dupré equation.", "method": "r²SCAN+rVV10 with PAW at 450 eV, in our DFT code. The learned potential PET-MAD searched for the face's reconstruction and the film's placing, and DFT relaxed the lowest that it found, with the ceramic's lower half held and the film's outer layers rigid. There is no dipole correction. Each material's crystal and surface energy, and an insulator's band edges, were calculated once beforehand, and aren't among this design's timed runs.", "check_against_measurements": {"summary": "The work of adhesion was compared with published wetting, mostly read at second hand (Harding 1970, Ogino 1973, Li 1992, Gladkikh 2015, and others). Nearly all is of liquid drops, whose works were divided by 0.78, the median ratio of the liquids' measured tensions to the calculated surface energies. On 46 pairs, changes were 0.73 J/m² off, against 0.84 for predicting none, but changes of substrate alone were no better than predicting none, and Fe, Co and Ni on silica came out about 1 J/m² too low. So the least change is supported only for a change of metal. A single contact angle, fitted to all pairs, does better, at 0.60. Pairs that reacted in the laboratory were left out, though some are allowed here, such as Ti on MgO. The angle was not scored, and the height and the barrier are unchecked. Three pairs that were found later, on Y₂O₃ and BaTiO₃, were missed by 0.4 to 0.6 J/m², and leave those figures nearly as they are. Only 16 of the listed crystals were compared, so the rest are unchecked, as are films of Sb, Bi and compounds.", "properties": {"work of adhesion": {"bar": "missed, with an error in a change of 0.73 J/m² where at most 0.45 was allowed, and 73% of signs right where 80% were needed", "least_change_taken_as_resolved": "0.8 J/m²"}}, "failed": {"a work of adhesion's change between two substrates": "an error in a change of 0.68 J/m², against a bar of 0.45 and 0.60 for predicting no change"}}, "warnings": ["This method makes chromium far too magnetic, with 2.4 to 2.8 μB inside test films and a lattice constant of 2.945 Å in our DFT code, and 2.7 μB and 2.950 Å for the crystal in VASP, against a measured 0.62 μB and 2.884 Å (as quoted by Harris-Lee et al. 2021, arXiv:2103.02532). Held nonmagnetic, in cells of other strains, its surface energy was a quarter higher, and its work to part about 0.1 J/m² higher on three oxides and 1.0 higher on one nitride. So its values needn't be real chromium's.", "The pair was screened for reactions by a potential with no spin, which can miss this metal's."], "work_of_adhesion_J_per_m2": 2.23, "work_to_part_J_per_m2": 2.23, "work_to_part_before_sides_relax_J_per_m2": 3.46, "work_to_part_by_PET_MAD_J_per_m2": 2.27, "given_back_as_sides_relax_J_per_m2": {"film": 0.15, "ceramic": 1.09}, "contact_angle_degrees": 107, "metal_surface_energy_J_per_m2": 3.13, "ceramic_surface_energy_mean_of_both_faces_J_per_m2": 1.87, "first_layer_above_highest_ceramic_atom_angstrom": 1.4, "first_layer_to_nearest_ceramic_atom": {"Cr–O": {"least_angstrom": 2.0, "mean_angstrom": 2.28, "film_atoms": 6, "film_atoms_near_the_least": 5, "near_means_within_angstrom": 0.35}, "Cr–Zr": {"least_angstrom": 2.7, "mean_angstrom": 3.0, "film_atoms": 6, "film_atoms_near_the_least": 4, "near_means_within_angstrom": 0.35}}, "in_the_top_angstrom_of_a_cell_of_the_bare_face": "4 O and 2 Zr", "area_angstrom2": 37.2, "film_principal_strains": [0.013, -0.0033], "angle_as_laid_between_film_shortest_in_plane_bond_and_face_shortest_repeat_degrees": 0.0, "k_mesh": [5, 4, 1], "electron_barrier_with_HSE06_edges_eV": 1.36, "ceramic_HSE06_gap_on_its_mesh_eV": 5.52, "barrier_range_over_the_middle_atoms_eV": 0.72, "barrier_definition": "The bulk's HSE06 conduction edge, lined up on the electrostatic potential at the slab's middle atoms, less the slab's r²SCAN+rVV10 Fermi level. The range is the span of those atoms' line-ups. That span is between single sites of a thin, relaxed slab, and isn't the mean's error. In 173 test designs the innermost atoms alone moved the mean by at most about 0.25 eV.", "bulk_HSE06_and_r2SCAN_edges_seconds_on_16_CPUs": 137, "crystals": ["ZrO₂ is indexed in Pca21, with a = 5.271 Å, b = 5.061 Å, c = 5.084 Å, as DFT relaxed it. It started from the Materials Project's entry mp-556605, which PET-MAD relaxed first."], "structure_relaxed_by_PET_MAD": {"cell_angstrom": [[0.0, 5.084, 0.0], [-7.308, 0.0, 0.0], [0.0, 0.0, 28.494]], "elements": ["O", "O", "O", "Zr", "Zr", "O", "O", "Zr", "Zr", "O", "O", "O", "O", "O", "O", "Zr", "Zr", "O", "O", "Zr", "Zr", "O", "O", "O", "O", "O", "O", "Zr", "Zr", "O", "O", "Zr", "Zr", "O", "O", "O", "Cr", "Cr", "Cr", "Cr", "Cr", "Cr", "Cr", "Cr", "Cr", "Cr", "Cr", "Cr", "Cr", "Cr", "Cr", "Cr", "Cr", "Cr", "Cr", "Cr", "Cr", "Cr", "Cr", "Cr"], "positions_angstrom": [[-2.486, 1.207, 5.5], [-6.895, 3.432, 5.522], [-2.376, 3.839, 5.686], [-4.077, 0.016, 5.941], [-0.707, 5.009, 5.969], [-5.995, 0.846, 6.035], [-4.48, 3.279, 6.818], [-2.503, 2.534, 7.251], [-6.332, 2.565, 7.267], [-0.806, 1.271, 7.598], [-3.681, 0.742, 7.717], [-0.748, 3.832, 7.718], [-5.965, 1.264, 9.092], [-3.103, 3.255, 9.13], [-5.863, 3.813, 9.201], [-0.378, 0.022, 9.422], [-4.197, 5.067, 9.591], [-2.206, 0.711, 10.001], [-0.699, 3.266, 10.469], [-6.045, 2.547, 10.888], [-2.487, 2.519, 11.049], [-4.38, 1.249, 11.256], [-7.181, 0.799, 11.373], [-4.214, 3.785, 11.348], [-2.327, 1.246, 12.947], [-6.518, 3.386, 12.734], [-2.023, 3.817, 12.835], [-3.939, -0.085, 12.985], [-0.381, 5.109, 13.203], [-5.621, 0.739, 13.734], [-4.143, 3.337, 14.212], [-2.166, 2.601, 14.663], [-6.054, 2.581, 14.647], [-0.511, 1.326, 14.867], [-3.299, 0.931, 15.769], [-0.44, 3.838, 14.966], [-2.671, 4.766, 17.124], [-0.205, 6.424, 16.972], [-5.135, 8.22, 17.222], [-2.782, 7.35, 17.229], [-0.294, 3.968, 16.941], [-4.999, 5.893, 16.991], [-3.919, 6.501, 19.016], [-1.438, 8.175, 18.977], [-6.353, 4.841, 18.969], [-1.439, 5.64, 18.934], [-6.369, 7.349, 18.953], [-3.894, 4.008, 18.992], [-2.69, 4.808, 20.911], [-0.254, 6.503, 20.911], [-5.126, 8.198, 20.911], [-2.69, 7.35, 20.912], [-0.254, 3.961, 20.912], [-5.126, 5.656, 20.912], [-3.908, 6.503, 22.994], [-1.472, 8.198, 22.994], [-6.344, 4.808, 22.994], [-1.472, 5.656, 22.994], [-6.344, 7.35, 22.994], [-3.908, 3.961, 22.994]]}, "structure_relaxed_by_DFT": {"cell_angstrom": [[0.0, 5.084, 0.0], [-7.308, 0.0, 0.0], [0.0, 0.0, 28.494]], "elements": ["O", "O", "O", "Zr", "Zr", "O", "O", "Zr", "Zr", "O", "O", "O", "O", "O", "O", "Zr", "Zr", "O", "O", "Zr", "Zr", "O", "O", "O", "O", "O", "O", "Zr", "Zr", "O", "O", "Zr", "Zr", "O", "O", "O", "Cr", "Cr", "Cr", "Cr", "Cr", "Cr", "Cr", "Cr", "Cr", "Cr", "Cr", "Cr", "Cr", "Cr", "Cr", "Cr", "Cr", "Cr", "Cr", "Cr", "Cr", "Cr", "Cr", "Cr"], "positions_angstrom": [[-2.486, 1.207, 5.5], [-6.895, 3.432, 5.522], [-2.376, 3.839, 5.686], [-4.077, 0.016, 5.941], [-0.707, 5.009, 5.969], [-5.995, 0.846, 6.035], [-4.48, 3.279, 6.818], [-2.503, 2.534, 7.251], [-6.332, 2.565, 7.267], [-0.806, 1.271, 7.598], [-3.681, 0.742, 7.717], [-0.748, 3.832, 7.718], [-5.965, 1.264, 9.092], [-3.103, 3.255, 9.13], [-5.863, 3.813, 9.201], [-0.378, 0.022, 9.422], [-4.197, 5.067, 9.591], [-2.206, 0.711, 10.001], [-0.699, 3.26, 10.444], [-6.048, 2.546, 10.904], [-2.487, 2.524, 11.07], [-4.377, 1.262, 11.243], [-7.172, 0.792, 11.353], [-4.204, 3.8, 11.343], [-2.304, 1.246, 12.907], [-6.507, 3.378, 12.73], [-2.003, 3.814, 12.823], [-3.93, -0.071, 13.003], [-0.367, 5.105, 13.21], [-5.623, 0.734, 13.719], [-4.131, 3.32, 14.148], [-2.167, 2.592, 14.633], [-6.026, 2.583, 14.656], [-0.502, 1.325, 14.833], [-3.257, 0.899, 15.669], [-0.44, 3.846, 14.947], [-2.68, 4.67, 17.083], [-0.279, 6.418, 16.953], [-5.175, 8.177, 17.239], [-2.816, 7.261, 17.218], [-0.256, 3.855, 16.942], [-5.045, 5.686, 16.977], [-3.926, 6.438, 19.221], [-1.476, 8.124, 19.159], [-6.37, 4.78, 19.157], [-1.477, 5.574, 19.15], [-6.382, 7.292, 19.165], [-3.908, 3.924, 19.197], [-2.703, 4.754, 21.261], [-0.267, 6.448, 21.261], [-5.139, 8.143, 21.261], [-2.703, 7.296, 21.261], [-0.267, 3.906, 21.261], [-5.139, 5.601, 21.261], [-3.921, 6.448, 23.343], [-1.485, 8.143, 23.343], [-6.357, 4.754, 23.343], [-1.485, 5.601, 23.343], [-6.357, 7.296, 23.343], [-3.921, 3.906, 23.343]]}, "notes_on_the_results": {"warnings": ["The ceramic's top, from which the height is taken, is at its highest O, and 0.71 Å above the bare face's. Of the atoms in its outer 1 Å, 1 of 4 O has risen by 0.73 Å, 2 of 2 Zr have risen by 0.14 to 0.15 Å and 1 of 4 O has sunk by 0.28 Å. The rest have kept their heights within 0.1 Å."]}, "run_times": ["search of a film's placings with PET-MAD (60 atoms): 47 s on 16 vCPUs (AMD EPYC).", "r²SCAN+rVV10 relaxation of a slab in our DFT code, 6 runs (24 to 60 atoms): 45 to 1,719 s each on 16 vCPUs (AMD EPYC, Intel Xeon).", "r²SCAN+rVV10 levels of a slab in our DFT code (60 atoms): 80 s on 16 vCPUs (AMD EPYC)."]}